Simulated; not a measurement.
{"formula": "CeMgAg", "space_group": "P-62m", "property": "magnetic ground state among collinear orders", "method": {"name": "r²SCAN", "program": "dft", "known_error": "On compounds of Ce, Yb and the actinides in our tests, it told rightly whether a magnet has a net moment or is an antiferromagnet in 29 of 41, and gave moments to 30 of 43 that have no magnetic order."}, "notes": ["The moments are spins alone, and a site's is that within a sphere whose radius is about 0.4 of its atom's shortest bond.", "A label such as Ag2 counts that element's sites, in the structure's order.", "The polarisation is averaged over about 0.1 eV.", "r²SCAN leaves the 4f electron of trivalent Ce at the Fermi level, which can make an insulator a metal. A partly filled 4f shell has several states in r²SCAN, and a calculation can end in one that is up to 0.1 eV per atom above the lowest.", "r²SCAN can give a metal moments that are too large, or that the real one lacks, and can choose the wrong order.", "The moment on Ce is the spin alone, without the orbital moment, which opposes the spin and is usually larger."], "caution": "Some of these results are doubtful; see the notes after them.", "structure": {"cell": {"a": 7.886, "c": 4.277}, "sites": [["Ce", "3f", 0.4171, 0, 0], ["Mg", "3g", 0.7624, 0, 0.5], ["Ag", "1a", 0, 0, 0], ["Ag", "2d", "1/3", "2/3", 0.5]], "relaxed_in": "r²SCAN", "starting_structure": "a calculated one from the Materials Project"}, "values": {"magnetic_order": "ferromagnetic", "kind_of_order_is_decided_in_this_method": true, "net_moment_μB_per_formula_unit": 1.47, "magnetisation_T": 0.22, "site_moments_μB": {"Ce": 1.13, "Ag2": 0.03}, "spin_polarisation_at_fermi_level_percent": 21, "list_of_orders": [{"order": "parallel spins", "energy_meV_per_magnetic_atom": 0}, {"order": "spins opposed in none of the Ce–Ce pairs at 4.10 Å and half at 4.28 Å", "energy_meV_per_magnetic_atom": 2.8}, {"order": "spins opposed in 1/3 of the Ce–Ce pairs at 4.10 Å and all at 4.28 Å", "energy_meV_per_magnetic_atom": 4.9}, {"order": "spins opposed in 2/3 of the Ce–Ce pairs at 4.10 Å and none at 4.28 Å", "energy_meV_per_magnetic_atom": 6.1}]}, "ground_state": {"method": "r²SCAN", "program": "dft", "energy_above_hull_meV_per_atom": 0}, "notes_on_the_results": {"notes": ["By their coarse meshes of k-points, the list's energies can be several meV off.", "This is the lowest state found from ten collinear starts. The list's distances and energies, per Ce, are from rougher runs with fewer k-points, on the structure relaxed from parallel spins. With the two compared states relaxed and with the full k-points, the best other state of short period lies 8.5 meV per Ce higher. An order that turns over less often, as with two layers up and two down, lies closer to parallel spins, at +4.4 meV per Ce with the full k-points, but isn't counted as the best other state. The list leaves out further states, from +6.6 up."]}}